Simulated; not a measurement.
{"material": "amorphous Si₀.₉Ho₀.₁O₁.₉₅ on GaN", "family": "amorphous insulators on GaN and silicon carbide", "design": {"channel": "GaN", "host": "Si", "guest": "Ho", "share": 0.1, "nitrogen": 0}, "what": "one cell of amorphous Si₀.₉Ho₀.₁O₁.₉₅", "formula": "Ho4O76Si35", "method": "Quenched from the melt with the learned potential PET-MAD, which also gave the vibrations, and relaxed with its cell in r²SCAN (our DFT code). The gap with vibrations is from one snapshot, so its difference from the gap at rest is noisy. A gap is at Γ. It passes over one filled level for every 20 anions, and up to as many empty ones that are spread over fewer than ten atoms. The optical permittivity is from r²SCAN in VASP.", "check_against_measurements": {"summary": "Barriers for holes were compared with 18 photoemission values from three groups, mostly of simple oxides on GaN. A change of insulator within one group's values was 0.63 eV off, against 1.03 eV for predicting no change, but among the metal oxides alone it was hardly better than predicting no change. Barriers for electrons failed the same check (1.6 eV off, no better than no change), and oxynitrides, the interface's own dipole and the other properties are unchecked.", "properties": {"barrier for holes": {"bar": "missed, with an error in a change of 0.63 eV, where 0.5 was allowed and predicting no change gives 1.03", "least_change_taken_as_resolved": "0.65 eV"}}, "failed": {"barrier for electrons": "an error in a change of 1.63 eV, against a bar of 0.50 and 1.60 for predicting no change"}}, "known_limit": "Against 12 measured cases on GaN and SiC, ten of this method's conduction edges were within about 0.8 eV, as often high as low. MgO's was about 3 eV too low, and that of an oxide of Al and Ti 1.5 eV too high. So a change in the barrier for electrons between insulators was no better than predicting none. Where our DFT code holds a lanthanide's 4f shell in the core, it uses pslibrary's PAW files with an added f projector. That projector was set by agreement with VASP, so a repeat in VASP isn't wholly independent.", "caveats": ["The learned potential treated Ho as Y. DFT has Ho with its 4f shell in the core, so the edges leave out any 4f levels.", "By our own rule, a cell is partly crystallised if its cations' strongest Bragg peak is over half a perfect crystal's. Glassy ones have 0.15 to 0.4 of it, and some lie between.", "The hybrid's gaps of these glasses can miss those of real films by about 2 eV either way. Silica's is 9.9 eV against a measured 8.9 (Afanas'ev and Stesmans, 2000), and MgO's barriers on GaN are 2.3 eV for holes and 0.1 for electrons, against a measured 1.2 and 2.8 (Supardan and colleagues, 2019)."], "quench_ps": 13.8, "partly_crystallised": false, "density_g_cm3": 2.934, "optical_permittivity_zz": 2.345, "gap_ev": {"r2scan": 5.317, "hse06": 6.417, "dielectric_dependent_pbe0": 8.98, "dielectric_dependent_pbe0_with_vibrations": 8.798}, "cations": {"Ho": {"anions_around": 5.75, "median_bond_angstrom": 2.208}, "Si": {"anions_around": 4.0, "median_bond_angstrom": 1.624}}, "largest_force_left_ev_angstrom": 0.036, "structure_from_learned_potential": {"lattice_angstrom": [[11.822, 0.0, 0.0], [0.0, 11.822, 0.0], [0.0, 0.0, 11.822]], "sites_fractional": [["O", 0.9302, 0.304, 0.5925], ["O", 0.0759, 0.4647, 0.6549], ["O", 0.7261, 0.6188, 0.7553], ["O", 0.3108, 0.3374, 0.4153], ["Si", 0.0574, 0.3866, 0.274], ["O", 0.4437, 0.0856, 0.625], ["O", 0.3256, 0.2383, 0.9993], ["Si", 0.7087, 0.0233, 0.608], ["Si", 0.9781, 0.3792, 0.6966], ["Si", 0.4713, 0.7042, 0.3241], ["O", 0.1932, 0.601, 0.424], ["Si", 0.595, 0.9046, 0.8903], ["Si", 0.1055, 0.6311, 0.3276], ["O", 0.5788, 0.5727, 0.926], ["Si", 0.5703, 0.3957, 0.5837], ["O", 0.9849, 0.6703, 0.3859], ["Si", 0.7829, 0.5288, 0.6703], ["Si", 0.8119, 0.604, 0.083], ["Si", 0.149, 0.0495, 0.5461], ["Si", 0.9093, 0.6941, 0.5025], ["O", 0.8442, 0.5821, 0.5587], ["O", 0.5648, 0.9192, 0.0245], ["O", 0.0466, 0.108, 0.9298], ["O", 0.7762, 0.9519, 0.7062], ["Si", 0.3446, 0.7742, 0.6778], ["Si", 0.2676, 0.7402, 0.9298], ["O", 0.5097, 0.5834, 0.2742], ["O", 0.6778, 0.1966, 0.302], ["O", 0.8952, 0.6771, 0.1567], ["O", 0.0282, 0.9297, 0.0761], ["O", 0.3795, 0.6635, 0.9294], ["Ho", 0.2118, 0.4531, 0.5192], ["O", 0.8016, 0.3493, 0.4159], ["O", 0.1594, 0.2913, 0.2715], ["O", 0.377, 0.7476, 0.2379], ["O", 0.1467, 0.7372, 0.243], ["Si", 0.4465, 0.543, 0.9504], ["Si", 0.0358, 0.971, 0.9502], ["O", 0.1579, 0.6827, 0.8812], ["O", 0.2094, 0.9716, 0.4507], ["O", 0.2986, 0.1314, 0.3141], ["O", 0.5316, 0.9754, 0.7952], ["O", 0.2263, 0.7261, 0.6429], ["O", 0.4251, 0.981, 0.414], ["Si", 0.8707, 0.3546, 0.087], ["O", 0.0938, 0.516, 0.2472], ["O", 0.9312, 0.9617, 0.3506], ["O", 0.0153, 0.2875, 0.7914], ["O", 0.8672, 0.483, 0.0442], ["O", 0.6277, 0.4064, 0.293], ["O", 0.943, 0.1793, 0.4039], ["Si", 0.35, 0.1962, 0.8753], ["Si", 0.657, 0.2147, 0.1651], ["O", 0.7487, 0.307, 0.121], ["O", 0.8058, 0.7751, 0.4515], ["O", 0.6898, 0.436, 0.6355], ["O", 0.5067, 0.5068, 0.5341], ["O", 0.7971, 0.0598, 0.5134], ["O", 0.774, 0.6695, 0.9668], ["O", 0.3057, 0.0668, 0.8544], ["Ho", 0.3778, 0.3296, 0.1414], ["Si", 0.2342, 0.2335, 0.3793], ["O", 0.7214, 0.9719, 0.9175], ["Ho", 0.0872, 0.6473, 0.7162], ["O", 0.395, 0.8768, 0.6052], ["O", 0.9824, 0.7421, 0.604], ["O", 0.3159, 0.8406, 0.8081], ["O", 0.2682, 0.9286, 0.2417], ["O", 0.1412, 0.9206, 0.8773], ["O", 0.4139, 0.4522, 0.8549], ["O", 0.9565, 0.3451, 0.1947], ["O", 0.1751, 0.1801, 0.4961], ["O", 0.0228, 0.386, 0.4098], ["Si", 0.6894, 0.9683, 0.068], ["Si", 0.4676, 0.9743, 0.5448], ["Si", 0.3742, 0.3913, 0.7412], ["Si", 0.2604, 0.801, 0.1916], ["O", 0.7123, 0.5977, 0.3649], ["O", 0.6502, 0.1263, 0.6819], ["Si", 0.6736, 0.6558, 0.8761], ["Si", 0.2375, 0.9681, 0.7954], ["O", 0.6939, 0.5676, 0.1462], ["Si", 0.9599, 0.2028, 0.8833], ["O", 0.0146, 0.0324, 0.5505], ["Si", 0.6844, 0.7181, 0.4249], ["O", 0.8548, 0.1314, 0.8262], ["O", 0.9291, 0.9259, 0.8725], ["O", 0.4169, 0.4875, 0.0694], ["Si", 0.4972, 0.6408, 0.5561], ["Si", 0.6387, 0.5385, 0.2656], ["O", 0.5955, 0.3027, 0.4864], ["Si", 0.92, 0.0502, 0.4488], ["O", 0.8805, 0.4644, 0.7447], ["O", 0.6888, 0.0973, 0.1022], ["O", 0.1976, 0.0095, 0.6706], ["O", 0.4435, 0.6786, 0.677], ["O", 0.6147, 0.7785, 0.851], ["O", 0.2995, 0.2803, 0.7779], ["O", 0.918, 0.2767, 0.9872], ["Si", 0.5255, 0.103, 0.7361], ["O", 0.4851, 0.1832, 0.8377], ["O", 0.53, 0.2478, 0.1409], ["O", 0.2591, 0.8002, 0.0537], ["Si", 0.9214, 0.302, 0.4573], ["Si", 0.6769, 0.3107, 0.3769], ["Ho", 0.9326, 0.8468, 0.2079], ["O", 0.622, 0.696, 0.5457], ["O", 0.6041, 0.9539, 0.5497], ["O", 0.4209, 0.6896, 0.4517], ["Si", 0.8264, 0.998, 0.824], ["O", 0.7699, 0.8903, 0.1354], ["O", 0.3058, 0.4766, 0.6645], ["O", 0.5894, 0.7784, 0.3419], ["O", 0.4861, 0.3416, 0.6748], ["Si", 0.302, 0.9991, 0.3532]]}, "structure_after_r2scan": {"lattice_angstrom": [[12.239, -0.128, 0.042], [-0.128, 11.844, 0.203], [0.042, 0.203, 11.167]], "sites_fractional": [["O", 0.9275, 0.3039, 0.6043], ["O", 0.0918, 0.4504, 0.6584], ["O", 0.7345, 0.6193, 0.7479], ["O", 0.298, 0.3452, 0.3512], ["Si", 0.0415, 0.3961, 0.2697], ["O", 0.4509, 0.0946, 0.6293], ["O", 0.329, 0.2359, 0.019], ["Si", 0.7079, 0.0326, 0.6094], ["Si", 0.9861, 0.3788, 0.7063], ["Si", 0.4777, 0.7013, 0.3094], ["O", 0.1574, 0.5956, 0.4645], ["Si", 0.5983, 0.8954, 0.8985], ["Si", 0.1015, 0.633, 0.3399], ["O", 0.571, 0.566, 0.9021], ["Si", 0.5887, 0.3982, 0.6163], ["O", 0.9789, 0.681, 0.3738], ["Si", 0.7968, 0.5236, 0.6773], ["Si", 0.8175, 0.5947, 0.0726], ["Si", 0.1516, 0.0627, 0.5388], ["Si", 0.9018, 0.6938, 0.4981], ["O", 0.844, 0.5749, 0.5492], ["O", 0.5719, 0.9002, 0.0418], ["O", 0.0408, 0.0958, 0.941], ["O", 0.767, 0.9489, 0.7091], ["Si", 0.3454, 0.7918, 0.6626], ["Si", 0.2744, 0.7373, 0.9182], ["O", 0.5203, 0.5916, 0.244], ["O", 0.6708, 0.1958, 0.3223], ["O", 0.9059, 0.6657, 0.1404], ["O", 0.03, 0.9081, 0.0845], ["O", 0.3885, 0.6745, 0.9375], ["Ho", 0.2025, 0.4243, 0.5042], ["O", 0.7947, 0.3511, 0.4236], ["O", 0.1206, 0.2881, 0.2543], ["O", 0.3796, 0.745, 0.2286], ["O", 0.1615, 0.7348, 0.259], ["Si", 0.442, 0.5479, 0.9404], ["Si", 0.0324, 0.9574, 0.9522], ["O", 0.1806, 0.6735, 0.8509], ["O", 0.2096, 0.9868, 0.4401], ["O", 0.2802, 0.1382, 0.2779], ["O", 0.5319, 0.9701, 0.8049], ["O", 0.23, 0.7645, 0.6114], ["O", 0.4221, 0.0173, 0.4001], ["Si", 0.8566, 0.3535, 0.0819], ["O", 0.1, 0.5205, 0.2554], ["O", 0.931, 0.9649, 0.3531], ["O", 0.0171, 0.2849, 0.8077], ["O", 0.8537, 0.4751, 0.0124], ["O", 0.6136, 0.4059, 0.306], ["O", 0.9379, 0.1885, 0.3988], ["Si", 0.3526, 0.1884, 0.892], ["Si", 0.6546, 0.2036, 0.1757], ["O", 0.7403, 0.3004, 0.1238], ["O", 0.8017, 0.7733, 0.4423], ["O", 0.7115, 0.4194, 0.6626], ["O", 0.5398, 0.5178, 0.5719], ["O", 0.8054, 0.0701, 0.5209], ["O", 0.7602, 0.6706, 0.9676], ["O", 0.2981, 0.0625, 0.8748], ["Ho", 0.3957, 0.3279, 0.158], ["Si", 0.2166, 0.238, 0.341], ["O", 0.7213, 0.9645, 0.9286], ["Ho", 0.1114, 0.6467, 0.6734], ["O", 0.4141, 0.8854, 0.5871], ["O", 0.9769, 0.7373, 0.6023], ["O", 0.3149, 0.85, 0.802], ["O", 0.2798, 0.9275, 0.2315], ["O", 0.1314, 0.9169, 0.8663], ["O", 0.3794, 0.4802, 0.8377], ["O", 0.9328, 0.3764, 0.1976], ["O", 0.1771, 0.1962, 0.4802], ["O", 0.0108, 0.3925, 0.4136], ["Si", 0.6904, 0.9551, 0.0864], ["Si", 0.4747, 0.9967, 0.5328], ["Si", 0.3784, 0.3865, 0.7383], ["Si", 0.2652, 0.799, 0.1891], ["O", 0.6912, 0.6002, 0.3797], ["O", 0.6515, 0.1272, 0.6947], ["Si", 0.6696, 0.6532, 0.8672], ["Si", 0.2348, 0.9727, 0.798], ["O", 0.7156, 0.5479, 0.1559], ["Si", 0.958, 0.1915, 0.8957], ["O", 0.0218, 0.0449, 0.55], ["Si", 0.6762, 0.7274, 0.4256], ["O", 0.8572, 0.1238, 0.83], ["O", 0.9232, 0.9176, 0.8774], ["O", 0.4255, 0.4799, 0.0639], ["Si", 0.5009, 0.6457, 0.5657], ["Si", 0.6376, 0.5363, 0.2682], ["O", 0.5968, 0.3064, 0.5123], ["Si", 0.9223, 0.0574, 0.4495], ["O", 0.9006, 0.473, 0.7507], ["O", 0.688, 0.0824, 0.1245], ["O", 0.2074, 0.0283, 0.667], ["O", 0.4269, 0.6852, 0.6776], ["O", 0.6155, 0.7764, 0.843], ["O", 0.3106, 0.2733, 0.7841], ["O", 0.9126, 0.2578, 0.0064], ["Si", 0.5283, 0.1008, 0.7485], ["O", 0.483, 0.1696, 0.8585], ["O", 0.5327, 0.2321, 0.1465], ["O", 0.2501, 0.796, 0.045], ["Si", 0.9121, 0.3049, 0.4619], ["Si", 0.671, 0.3121, 0.3924], ["Ho", 0.9275, 0.8318, 0.2196], ["O", 0.6125, 0.7234, 0.5537], ["O", 0.607, 0.9803, 0.5318], ["O", 0.431, 0.6659, 0.4431], ["Si", 0.8245, 0.991, 0.8295], ["O", 0.7712, 0.8773, 0.1542], ["O", 0.3274, 0.4394, 0.619], ["O", 0.5869, 0.784, 0.3311], ["O", 0.5046, 0.3475, 0.7153], ["Si", 0.3016, 0.0124, 0.3372]]}, "run_times": ["r²SCAN and HSE06 on the channel's crystal in our DFT code (4 atoms): 11 s on 16 vCPUs (Intel Xeon).", "melt, quench and vibrations of the glass with PET-MAD, 6 runs (115 atoms): 1,109 to 2,383 s each on 4 vCPUs (AMD EPYC, Intel Xeon).", "r²SCAN relaxation of the glass in our DFT code, 6 runs (115 atoms): 134 to 605 s each on 16 vCPUs (AMD EPYC, Intel Xeon).", "levels of the glass in our DFT code, once with HSE06 and twice with dielectric-dependent PBE0, 6 runs (115 atoms): 195 to 886 s each on 16 vCPUs (AMD EPYC, Intel Xeon).", "melt and quench of the insulator on the channel with PET-MAD, 10 runs (295 atoms): 1,285 to 1,988 s each on 16 vCPUs (AMD EPYC, Intel Xeon).", "r²SCAN relaxation of the stack in our DFT code, 10 runs (385 atoms): 460 to 963 s each on 16 vCPUs (AMD EPYC, Intel Xeon)."]}